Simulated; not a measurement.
{"formula": "KMnO4", "space_group": "Pnma", "property": "surface energy and band edges", "of": {"face": "(1 0 0)", "termination": "O, with Mn at 1.45 Å, 2 O at 1.61 Å and KO at 2.55 Å beneath it as cut"}, "method": {"name": "r²SCAN on a slab, with HSE06 for the band edges that are marked so", "program": "dft", "known_error": "In our tests on ten faces, ionisation energies were on average 0.4 eV off in HSE06 and 0.8 in r²SCAN, and up to 1.1 and 1.7 too low (MgO), and seven faces' affinities 0.3 and 0.4 eV off on average, and up to 0.9 and 1.2; the surface energy is untested."}, "notes": ["The band edges are the crystal's own, and leave out the face's states in the gap.", "The cut isn't flat, but goes round some atoms.", "The cut breaks 24.1 K–O (2.76 to 3.42 Å) bonds per nm², for the two new faces together.", "The slab is bare and stoichiometric. A learned potential (PET-OMat) chose its cut and starting positions, from which r²SCAN relaxed it, with its middle held. A reconstruction may have been missed.", "The remaining notes are on the crystal's structure and ground state.", "The gap in r²SCAN is typically 20 to 30% too narrow, by our tests."], "structure": {"cell": {"a": 9.041, "b": 5.645, "c": 7.362}, "sites": [["K", "4c", 0.1817, 0.25, 0.1571], ["Mn", "4c", 0.0625, 0.25, 0.6925], ["O", "4c", 0.1869, 0.25, 0.5394], ["O", "4c", 0.4025, 0.25, 0.8973], ["O", "8d", 0.081, 0.0192, 0.8164]], "relaxed_in": "r²SCAN", "starting_structure": "a measured one from the Crystallography Open Database", "slab": {"atoms": 72, "thickness_A": 27.1, "surface_cell": {"a": 5.65, "b": 7.36, "gamma": 90.0}}}, "values": {"surface_energy_J_per_m2": 0.26, "ionisation_energy_eV": 8.66, "electron_affinity_eV": 6.4, "ionisation_energy_hse06_eV": 9.4, "electron_affinity_hse06_eV": 6.08, "gap_at_face_eV": 1.7, "filled_surface_states_above_valence_top_eV": 0.56, "tensile_surface_stress_averaged_over_directions_N_per_m": 0.2, "outer_atoms_move_out_from_slab_middle_A": {"O": 0.06}}, "ground_state": {"method": "r²SCAN", "program": "dft", "energy_above_hull_meV_per_atom": 25, "magnetic_order": "none"}, "notes_on_the_results": {"notes": ["Another cut of this face gives 0.22 J/m²."]}, "run_times": {"this_property": ["The learned potential PET-OMat, first guess at the structure, which DFT may not use (24 atoms): 16 s on 4 vCPUs (AMD EPYC).", "The learned potential PET-OMat, screening and relaxations of candidate slabs, 3 runs (at most 128 atoms): from 3.4 min (1 face) to 14 min (12 faces) on 16 vCPUs, summing to 21 min.", "r²SCAN relaxation in a fixed cell, 8 runs (cell with vacuum): from 13 s (48 atoms, 9 k-points, 6 steps) to 2.2 min (120 atoms, 6 k-points, 6 steps) on 16 vCPUs, summing to 5.0 min.", "r²SCAN single point, 10 runs (cell with vacuum): from 6 s (48 atoms, 6 k-points) to 33 s (120 atoms, 6 k-points) on 16 vCPUs, summing to 3.1 min.", "r²SCAN single point, 5 runs: from 17 s (24 atoms, 48 k-points) to 58 s (48 atoms, 6 k-points, cell with vacuum) on 4 vCPUs (Intel Xeon), summing to 2.4 min.", "r²SCAN single point with band energies, 4 runs (cell with vacuum): from 33 s (72 atoms, 12 k-points, bands at 18 k-points) to 76 s (120 atoms, 6 k-points, bands at 14 k-points) on 16 vCPUs, summing to 3.4 min.", "r²SCAN single point with band energies, 2 runs (24 atoms, bands at 1 k-point): 12 s (24 k-points) and 14 s (36 k-points) on 4 vCPUs (Intel Xeon).", "HSE06 single point with band energies (24 atoms, 36 k-points, bands at 4 k-points): 22 s on 16 vCPUs (AMD EPYC).", "HSE06 single point, 4 runs (cell with vacuum): from 37 s (48 atoms, 6 k-points) to 79 s (72 atoms, 2 k-points) on 16 vCPUs, summing to 3.8 min.", "Together these used 10 vCPU-hours.", "These runs were for 4 cuts of its faces together."]}}